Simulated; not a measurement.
{"formula": "Ti2Pd2InBi", "space_group": "I-42d", "property": "surface energy and band edges", "of": {"face": "(1 0 1)", "termination": "half a plane of Pd, with TiBi at 0.71 Å, Pd at 1.42 Å and TiIn at 2.11 Å beneath it as cut"}, "method": {"name": "r²SCAN on a slab, with HSE06 for the band edges that are marked so", "program": "dft", "known_error": "In our tests on ten faces, ionisation energies were on average 0.4 eV off in HSE06 and 0.8 in r²SCAN, and up to 1.1 and 1.7 too low (MgO), and seven faces' affinities 0.3 and 0.4 eV off on average, and up to 0.9 and 1.2; the surface energy is untested."}, "notes": ["The band edges are the crystal's own, and leave out the face's states in the gap.", "The cut leaves half of one plane on each side, and a face that ends in a whole plane can have very different values.", "The cut breaks 9.2 Ti–Bi (3.12 to 3.21 Å), 9.2 Ti–Pd (2.64 to 2.76 Å), 6.9 Pd–Bi (2.72 Å), 4.6 Ti–In (3.12 Å) and 2.3 Pd–In (2.69 Å) bonds per nm², for the two new faces together.", "The slab is bare and stoichiometric. A learned potential (PET-OMat) chose its cut and starting positions, from which r²SCAN relaxed it, with its middle held. A reconstruction may have been missed.", "The remaining notes are on the crystal's structure and ground state.", "Without spin–orbit coupling, the gap in r²SCAN of a compound of Pb, Bi or Po can be far wider than the real one, as it is in PbTe and Bi₂Te₃."], "structure": {"cell": {"a": 6.236, "c": 12.52}, "sites": [["Ti", "8c", 0, 0, 0.2439], ["Pd", "8d", 0.2456, 0.25, 0.125], ["In", "4a", 0, 0, 0], ["Bi", "4b", 0, 0, 0.5]], "relaxed_in": "r²SCAN", "starting_structure": "a calculated one from the Open Quantum Materials Database", "slab": {"atoms": 72, "thickness_A": 16.7, "surface_cell": {"a": 6.24, "b": 13.99, "gamma": 90.0}}}, "values": {"surface_energy_J_per_m2": 1.43, "ionisation_energy_eV": 4.24, "electron_affinity_eV": 3.75, "ionisation_energy_hse06_eV": 4.33, "electron_affinity_hse06_eV": 3.68, "gap_at_face_eV": 0.33, "empty_surface_states_below_conduction_bottom_eV": 0.16, "tensile_surface_stress_averaged_over_directions_N_per_m": 1.6, "outer_atoms_move_out_from_slab_middle_A": {"Pd": -0.27}}, "ground_state": {"method": "r²SCAN", "program": "dft", "energy_above_hull_meV_per_atom": 31, "magnetic_order": "none"}, "notes_on_the_results": {"notes": ["The values leave out spin–orbit coupling, which takes the crystal's gap from 0.48 to 0.46 eV, and can move both band edges.", "Another cut of this face gives 1.43 J/m², as the mean of its two sides."]}, "run_times": {"this_property": ["The learned potential PET-OMat, first guess at the structure, which DFT may not use (12 atoms): 12 s on 4 vCPUs (AMD EPYC).", "The learned potential PET-OMat, screening and relaxations of candidate slabs, 3 runs (at most 128 atoms): from 53 s (1 face) to 4.1 min (13 faces) on 16 vCPUs, summing to 6.4 min.", "r²SCAN single point, 22 runs: from 25 s (48 atoms, 6 k-points, cell with vacuum) to 11 min (72 atoms, 40 k-points, cell with vacuum) on 16 vCPUs (Intel Xeon), summing to 59 min.", "r²SCAN single point, 2 runs (144 atoms, 20 k-points, cell with vacuum): 10 to 13 min each on 32 vCPUs (Intel Xeon).", "r²SCAN single point, 4 runs: from 54 s (24 atoms, 9 k-points, cell with vacuum) to 3.3 min (24 atoms, 105 k-points) on 4 vCPUs (Intel Xeon), summing to 6.8 min.", "r²SCAN relaxation in a fixed cell, 12 runs (cell with vacuum): from 23 s (24 atoms, 12 k-points, 6 steps) to 17 min (96 atoms, 12 k-points, 8 steps) on 16 vCPUs, summing to 49 min.", "r²SCAN relaxation in a fixed cell (144 atoms, 12 k-points, cell with vacuum, 6 steps): 19 min on 32 vCPUs (Intel Xeon).", "HSE06 single point with band energies (12 atoms, 75 k-points, bands at 2 k-points): 50 s on 16 vCPUs (Intel Xeon).", "r²SCAN single point with band energies (12 atoms, 75 k-points, bands at 1 k-point): 21 s on 4 vCPUs (Intel Xeon).", "r²SCAN single point with band energies (144 atoms, 20 k-points, bands at 14 k-points, cell with vacuum): 19 min on 32 vCPUs (Intel Xeon).", "r²SCAN single point with band energies, 3 runs (cell with vacuum): from 58 s (36 atoms, 81 k-points, bands at 16 k-points) to 4.7 min (72 atoms, 15 k-points, bands at 14 k-points) on 16 vCPUs, summing to 7.1 min.", "HSE06 single point, 4 runs (cell with vacuum): from 98 s (24 atoms, 9 k-points) to 8.1 min (48 atoms, 6 k-points) on 16 vCPUs (Intel Xeon), summing to 20 min.", "Together these used 71 vCPU-hours.", "These runs were for 5 cuts of its faces together."]}}